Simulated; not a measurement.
{"formula": "CaCuIrO5", "space_group": "P-1", "property": "electric field gradients and quadrupole couplings", "method": {"name": "r²SCAN+U (U = 3 eV on Cu)", "program": "dft", "known_error": "These runs use the DFT code's usual PAW data, as the ground state did."}, "notes": ["The gradients are for atoms at rest. Vzz is the tensor's principal value of largest size. A coupling is the size of eQVzz/h, for the isotope's tabulated quadrupole moment Q (Stone, IAEA, INDC(NDS)-0833, 2021). A site's number counts its element's sites in the structure's order.", "Spin–orbit coupling is left out, which can move the gradients at and beside Ir. In our tests it moved some heavy elements' by next to nothing, and Bi's in Bi₂Se₃ by over half.", "The gradients are those of the magnetic state, whose order, uneven filling of the orbitals or slight distortion can give a site a gradient or an asymmetry that the structure's symmetry forbids. Where it makes a site's atoms differ, the largest is given. An NQR line leaves out the hyperfine field of that order, which would split it.", "The gradient at Ir depends on how its open d shell is filled, which spin–orbit coupling, left out here, can change. In our tests on four salts of Fe with nearly degenerate d orbitals, the splittings were mostly 1.6 to 3 times too large.", "The remaining notes are on the crystal's structure and ground state.", "The ground state's band edges weren't searched for again with spin–orbit coupling, so its gap with that may be too wide. The ground state's two gaps alone don't show whether spin–orbit coupling has inverted the bands.", "The magnetic orders were compared without spin–orbit coupling, which is strong on Ir, and can change which is lowest.", "r²SCAN+U can choose the wrong magnetic order, or give one to a crystal that really has none.", "Where Cu is beyond divalent, the gap and the moments can be false: r²SCAN with a U gave both to LaCuO₃, whose films are paramagnetic metals (Wang et al., arXiv:2504.07369, 2025).", "With a U, an order of the d orbitals can distort a crystal far more than it really does."], "caution": "Some of these results are doubtful; see the notes after them.", "structure": {"cell": {"a": 5.272, "b": 5.802, "c": 7.149, "alpha": 106.86, "beta": 94.99, "gamma": 111.86}, "sites": [["Ca", "2i", 0.3385, 0.6712, 0.2127], ["Cu", "2i", 0.3849, 0.7458, 0.7504], ["Ir", "1a", 0, 0, 0], ["Ir", "1b", 0, 0, 0.5], ["O", "2i", 0.0792, 0.7012, 0.8844], ["O", "2i", 0.1609, 0.9998, 0.2566], ["O", "2i", 0.2646, 0.8565, 0.5531], ["O", "2i", 0.2771, 0.3391, 0.6216], ["O", "2i", 0.3762, 0.2401, 0.0178]], "relaxed_in": "r²SCAN+U (U = 3 eV on Cu)", "starting_structure": "a calculated one from the Alexandria database"}, "values": {"sites": {"Ca": {"Vzz_1e21_V_per_m2": -2.0, "asymmetry": 0.7, "isotope": "43Ca", "quadrupole_coupling_size_MHz": 1.98, "highest_NQR_line_MHz": 0.402}, "Cu": {"Vzz_1e21_V_per_m2": -14.8, "asymmetry": 0.26, "isotope": "63Cu", "quadrupole_coupling_size_MHz": 78.6, "highest_NQR_line_MHz": 39.8}, "Ir1": {"Vzz_1e21_V_per_m2": 16.9, "asymmetry": 0.12, "Vzz_axis": "at 84° to its shortest bond (to O)", "isotope": "191Ir", "quadrupole_coupling_size_MHz": 333, "highest_NQR_line_MHz": 167}, "Ir2": {"Vzz_1e21_V_per_m2": -6.15, "asymmetry": 0.41, "Vzz_axis": "at 53° to its shortest bond (to O)", "isotope": "191Ir", "quadrupole_coupling_size_MHz": 121, "highest_NQR_line_MHz": 62.4}, "O1": {"Vzz_1e21_V_per_m2": 6.01, "asymmetry": 0.91, "isotope": "17O", "quadrupole_coupling_size_MHz": 3.72, "highest_NQR_line_MHz": 0.998}, "O2": {"Vzz_1e21_V_per_m2": 9.84, "asymmetry": 0.87, "isotope": "17O", "quadrupole_coupling_size_MHz": 6.09, "highest_NQR_line_MHz": 1.65}, "O3": {"Vzz_1e21_V_per_m2": 8.18, "asymmetry": 0.36, "isotope": "17O", "quadrupole_coupling_size_MHz": 5.06, "highest_NQR_line_MHz": 1.48}, "O4": {"Vzz_1e21_V_per_m2": 4.73, "asymmetry": 0.44, "isotope": "17O", "quadrupole_coupling_size_MHz": 2.93, "highest_NQR_line_MHz": 0.848}, "O5": {"Vzz_1e21_V_per_m2": 6.04, "asymmetry": 0.8, "isotope": "17O", "quadrupole_coupling_size_MHz": 3.74, "highest_NQR_line_MHz": 1.02}}}, "ground_state": {"method": "r²SCAN+U", "program": "dft", "energy_above_hull_meV_per_atom": 41, "magnetic_order": "antiferromagnetic"}, "notes_on_the_results": {"notes": ["By Löwdin's projections in the DFT code, Ir1's d orbitals hold 6.58 electrons, and dxy + dx²−y² − (dxz + dyz)/2 − dz² is −0.05, with z along the axis of Vzz; Ir2's d orbitals hold 6.61 electrons, and dxy + dx²−y² − (dxz + dyz)/2 − dz² is −0.21, with z along the axis of Vzz. These counts move charge from anions to cations, so they compare only between sites with like neighbours, and to about 0.03 electron. A positive imbalance makes Vzz more positive, but uneven p orbitals, which aren't counted, often outweigh it.", "The gradient at Ir1 and Ir2 is less sure than the known error says.", "Where the asymmetry is near 1, Vzz's sign and axis say little.", "The remaining notes are on the crystal's structure and ground state.", "The crystal's relaxation began in space group C2/c with 16 atoms in the primitive cell, and didn't keep that symmetry.", "The electrons with a U may settle in several states, and this is the lowest that a search found in this cell.", "The crystal has moments on Ir, which has no U, and in our tests on such compounds so narrow a gap in r²SCAN+U was typically a seventh of HSE06's."]}, "run_times": {"this_property": ["r²SCAN+U single point with electric field gradients (32 atoms, 288 k-points, spin-polarised): 5.7 min on 16 vCPUs (Intel Xeon).", "r²SCAN+U single point (32 atoms, 288 k-points, spin-polarised): 6.4 min on 16 vCPUs (AMD EPYC).", "Together these used 3.2 vCPU-hours."]}}